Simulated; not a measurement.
{"formula": "Tl3DySc2S6", "space_group": "C2/m", "property": "relaxed structure and formation energy", "method": {"name": "r²SCAN", "program": "our DFT code", "known_error": "On compounds of trivalent lanthanides with 4f in the core in our tests, it missed measured volumes by 1.5% and five formation enthalpies by 0.1 eV per atom on average. Its competing phases and elements may have used any of our builds. Put on one zero, their energies agreed within 0.13 meV per atom in nine of ten, but about one magnetic run in fifty ended in another state."}, "notes": ["A learned potential took the relaxation's first steps, and DFT finished it. No distortion of lower symmetry was looked for, except any that an order of spins or orbitals brings, so the crystal may be unstable against one.", "The values with spin–orbit coupling rest on a further run, with no atom moved. All the others leave it out. In our tests on six compounds, our DFT code and VASP differed by 0.01 eV per atom on average in the coupling's effect on the formation energy.", "The hull is built from a list of measured and predicted phases of these elements, in the same method. Most of those were relaxed by a learned potential and then loosely by DFT, which in a few left the potential's cell as it was.", "A label such as Tl1 counts that element's sites, in the structure's order.", "Our list of phases has no other structure of this formula, so none was compared.", "Dy is calculated as trivalent, with its 4f electrons held in the core, so their moment and levels are left out. Its PAW file is pslibrary's, regenerated with an added f projector that was set by agreement with VASP.", "Holding 4f in the core leaves false steps in formation energy from one lanthanide to the next. The energy above the hull mostly cancels these steps. A frozen 4f shell overstates the lanthanides' contraction. In our r²SCAN tests against measured cells, insulators' volumes were typically 2% too large with Pr or Nd and 1 to 2% too small with Dy to Tm, against 0.5% too large with Y, La or Lu.", "The gap in r²SCAN is typically 20 to 30% too narrow, by our tests.", "With spin–orbit coupling a gap in r²SCAN is usually too narrow, so it needn't be nearer the real one than the gap without.", "Its values with spin–orbit coupling are our DFT code's without it, plus the changes that VASP finds in r²SCAN, since our DFT code can't add it with our PAW files that hold 4f electrons in the core."], "structure": {"cell": {"a": 6.701, "b": 11.6, "c": 7.808, "beta": 106.65}, "sites": [["Tl", "2a", 0, 0, 0], ["Tl", "4g", 0, 0.3358, 0], ["Dy", "2d", 0, 0.5, 0.5], ["Sc", "4h", 0, 0.1666, 0.5], ["S", "4i", 0.2169, 0, 0.6897], ["S", "8j", 0.2375, 0.3267, 0.6927]], "relaxed_in": "r²SCAN", "before_relaxation": {"source": "a calculated one from the Alexandria database", "space_group": "C2/m", "cell": {"a": 6.731, "b": 11.647, "c": 7.821, "beta": 106.67}, "sites": [["Tl", "2a", 0, 0, 0], ["Tl", "4g", 0, 0.3359, 0], ["Dy", "2d", 0, 0.5, 0.5], ["Sc", "4h", 0, 0.1666, 0.5], ["S", "4i", 0.2167, 0, 0.6897], ["S", "8j", 0.2374, 0.3266, 0.6926]]}}, "values": {"formation_energy_eV_per_atom": -1.633, "energy_above_hull_meV_per_atom": 8, "band_gap_eV": 1.29, "gap_is_direct": false, "least_direct_gap_eV": 1.84, "density_g_per_cm3": 6.04, "volume_Å3_per_atom": 24.23, "magnetic_order_without_4f_moments": "none", "formation_energy_with_spin_orbit_eV_per_atom": -1.601, "band_gap_with_spin_orbit_eV": 1.18, "least_direct_gap_with_spin_orbit_eV": 1.67, "dimensions_of_bonding": 3, "is_polar": false, "nearest_neighbours_Å": {"Sc–S": 2.61, "Dy–S": 2.72, "Tl–S": 3.16}, "neighbours": {"Tl1": "6 S (2 at 3.16 and 4 at 3.24 Å)", "Tl2": "6 S (2 at 3.16, 2 at 3.23 and 2 at 3.24 Å)", "Dy": "6 S (2 at 2.72 and 4 at 2.73 Å) [DyS₆ octahedron, angles 85 to 95°]", "Sc": "6 S (2 at 2.61 and 4 at 2.62 Å) [ScS₆ octahedron, angles 84 to 93°]", "S1": "2 Sc at 2.61 Å, 1 Dy at 2.72 Å and 3 Tl (1 at 3.16 and 2 at 3.23 Å)", "S2": "2 Sc at 2.62 Å, 1 Dy at 2.73 Å and 3 Tl (1 at 3.16 and 2 at 3.24 Å)"}, "shortest_distances_of_other_pairs_Å": {"Tl–Tl": 3.81, "Sc–Sc": 3.86, "Dy–Sc": 3.87}, "lowest_mixture_of_other_formulas": [{"formula": "TlScS2", "space_group": "P6_3/mmc", "share_of_atoms": 0.667, "formation_energy_eV_per_atom": -1.594, "structure_is_from": "the Materials Project"}, {"formula": "TlDyS2", "space_group": "R-3m", "share_of_atoms": 0.333, "formation_energy_eV_per_atom": -1.734, "structure_is_from": "the Materials Project"}], "energy_above_that_mixture_meV_per_atom": 8}, "notes_on_the_results": {"notes": ["Through its 6 S, each Tl shares edges with 6 Tl, 2 Dy and 4 Sc, and corners with 2 Dy and 4 Sc. Through its 6 S, Dy shares edges with 6 Tl and 6 Sc, and corners with 6 Tl. Through its 6 S, Sc shares edges with 6 Tl, 3 Dy and 3 Sc, and corners with 6 Tl.", "The formation energy is relative to hcp Tl, hcp Dy (taken without spin, though weak 5d moments would lower that metal by about 20 meV per atom in r²SCAN with 4f frozen), hcp Sc (ferromagnetic in r²SCAN, unlike the real metal; the moments lower that metal by about 40 meV per Sc atom) and orthorhombic S₈.", "No moments survive from a start with parallel spins.", "The band gap is indirect, from the zone-boundary point k = (0, 0, 0.5) to the zone-boundary point k = (0, 1, 0). The least direct gap lies at the zone-boundary point k = (0, 0, 0.5). Here k is in the reciprocal axes of the conventional cell.", "In VASP's r²SCAN, the gap with spin–orbit coupling is 1.19 eV, against 1.30 eV without it. Its band edges weren't searched for again with spin–orbit coupling, so its gap with that may be too wide."]}, "run_times": {"relaxation_and_ground_state": ["The learned potential PET-OMat, first guess at the structure, which DFT may not use (12 atoms): 11 s on 4 vCPUs (Intel Xeon).", "Our DFT code, r²SCAN single point (12 atoms, 32 k-points, spin-polarised): 29 s on 4 vCPUs (Intel Xeon).", "Our DFT code, r²SCAN relaxation (12 atoms, 32 k-points, 6 steps): 35 s on 4 vCPUs (Intel Xeon).", "Our DFT code, r²SCAN relaxation (12 atoms, 180 k-points, 2 steps): 15 s on 16 vCPUs (Intel Xeon).", "Our DFT code, r²SCAN single point with band energies (12 atoms, 32 k-points, bands at 76 k-points): 7 s on 16 vCPUs (Intel Xeon).", "Our DFT code, r²SCAN single point with band energies (12 atoms, 32 k-points, bands at 45 k-points): 31 s on 4 vCPUs (Intel Xeon)."]}}